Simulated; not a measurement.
{"formula": "MgSb2O4", "space_group": "P4_2/mbc", "property": "point defect", "of": {"defect": "Ni on Mg's site"}, "method": {"name": "HSE06 supercell at one k-point, with the atoms held where r²SCAN left them after a search in PBEsol, and corrected for its size", "program": "VASP 6.6.1, with our DFT code for the band gap and the permittivities, and pydefect 0.10.1 for the correction", "known_error": "Twelve levels of V to Ni in five semiconductors, none an oxide or halide, lay 0.2 eV too near the valence band on average and up to 0.75."}, "notes": ["Charges from +2 to −2 were calculated, in a supercell of 56 atoms whose images lie 10.4 Å apart. There, at one mean-value k-point, away from Γ, VASP relaxed 25 defect structures with PBEsol, and then, with r²SCAN, the best at each charge that the defect held. A relaxation stops, often at its first step in the second functional, once it is predicted to gain under 4 meV more in the first or 8 meV in the second, and that gain is counted. One that runs out of steps may have up to 50 meV left. The size correction (after Kumagai and Oba) uses a static permittivity of 8.3 to 10.5 by axis.", "Where Ni has a partly filled d or f shell, its levels are less sure, since its structures and spins are r²SCAN's, and a hybrid too can misplace such a shell.", "An electron that might trap itself beside it wasn't sought. Only the nearest neighbours are listed, so longer bonds may be left out.", "The remaining notes are on the crystal's structure and ground state.", "The gap in r²SCAN is typically 20 to 30% too narrow, by our tests."], "caution": "Some of these results are doubtful; see the notes after them.", "values": {"host_band_gap_eV": 3.42, "stable_charges": [1, 0], "transition_levels": [{"charges": "+1/0", "above_valence_band_eV": 0.18, "below_conduction_band_eV": 3.24}]}, "structure": {"cell": {"a": 8.506, "c": 5.957}, "sites": [["Mg", "4d", 0, 0.5, 0.25], ["Sb", "8h", 0.1651, 0.1751, 0], ["O", "8g", 0.1773, 0.6773, 0.25], ["O", "8h", 0.1341, 0.4002, 0]], "relaxed_in": "r²SCAN", "starting_structure": "a calculated one from the Materials Project"}, "ground_state": {"method": "r²SCAN", "program": "our DFT code", "energy_above_hull_meV_per_atom": 0, "magnetic_order": "none"}, "notes_on_the_results": {"notes": ["VASP then ran HSE06 on four of the defect's structures and on the perfect cell, with the atoms held. Those are the states that were stable in r²SCAN or might become so, and the hybrid hasn't tested any other charge. The valence-band top is the perfect cell's highest level, moved by r²SCAN's step from its k-point to the true top, and the gap of 3.4 eV is HSE06's by our DFT code. These values leave out spin–orbit coupling, which narrows the ground state's gap by 0.02 eV.", "As the Fermi level rises through the gap, the defect's charge goes from +1 to 0. (+1/0) lies 0.18 eV above the valence-band top and 3.24 eV below the conduction-band bottom. No negative state was found to be stable in the gap (though the crossing (0/−1) lies only 0.29 eV inside the conduction band).", "Counting from the valence-band top, the study from r²SCAN's energies, in the same gap, has (+1/0) at 0.67 eV.", "At a charge of 0, with two unpaired electrons and 88% of the atoms' spin on one Ni, it has 6 O at 2.05 to 2.12 Å, where Mg had 6 O at 2.06 to 2.13 Å. At a charge of +1, with one unpaired electron and 81% of the atoms' spin on one Ni, it has 6 O at 1.91 to 2.13 Å, where Mg had 6 O at 2.06 to 2.13 Å.", "HSE06 often makes so wide a gap too narrow, by a few tenths of an eV or, in the widest, by over 2 eV, so levels may lie further from one edge or both than is given, and one just inside the true gap may be missed."]}, "run_times": {"this_property": ["Our DFT code, r²SCAN single point (28 atoms, 24 k-points): 15 s on 4 vCPUs (Intel Xeon Platinum 8175M).", "Our DFT code, HSE06 single point (28 atoms, 36 k-points): 1.9 min on 16 vCPUs (AMD EPYC).", "Our DFT code, r²SCAN single point with band energies (28 atoms, 54 k-points, bands at 4 k-points): 14 s on 4 vCPUs (Intel Xeon 6975P-C).", "Our DFT code, r²SCAN DFPT Γ-point phonons, permittivity and Born charges with their ground state (28 atoms, 54 k-points, further k-points of its own for the field's response): 5.7 min on 4 vCPUs (AMD EPYC 9R45).", "pydefect, finite-size charge corrections, 30 runs: 2 to 3 s each on 4 vCPUs, summing to 68 s.", "Its runs, timed or not, include those on the perfect crystal, and the semilocal search for the defect's structures."]}}